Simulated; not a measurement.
{"formula": "C10H6N2O4S2", "space_group": "P2_1/c", "property": "band gap", "method": {"name": "HSE06, without phonons or spin–orbit coupling, but for the values that name the coupling", "program": "dft", "known_error": ""}, "notes": ["HSE06's band edges were sought on its k-mesh, at points where the ground state's bands lie at or near their edges, and where its own levels pointed to a narrower gap. So a place that symmetry doesn't fix is usually taken from those bands, and is only rough.", "Coordinates of k are in the reciprocal axes of the conventional cell."], "structure": {"cell": {"a": 8.638, "b": 5.11, "c": 14.127, "beta": 122.37}, "sites": [["C", "4e", 0.0375, 0.179, 0.0896], ["C", "4e", 0.1024, 0.1615, 0.6927], ["C", "4e", 0.1607, 0.5118, 0.6145], ["C", "4e", 0.3068, 0.009, 0.2362], ["C", "4e", 0.36, 0.1886, 0.8913], ["H", "4e", 0.2681, 0.1974, 0.9222], ["H", "4e", 0.4096, -0.0105, 0.8976], ["H", "4e", 0.4755, 0.1802, 0.4397], ["O", "4e", 0.029, 0.53, 0.2021], ["O", "4e", 0.4352, 0.6377, 0.7901], ["N", "4e", 0.264, 0.2269, 0.2761], ["S", "4e", 0.169, 0.758, 0.5323]], "relaxed_in": "r²SCAN+rVV10", "starting_structure": "a measured one from the Crystallography Open Database"}, "values": {"band_gap_eV": 1.82, "gap_type": "direct", "valence_top_at": "near k = (0.46, 0.37, 0.04)", "conduction_bottom_at": "near k = (0.46, 0.37, 0.04)", "least_direct_gap_eV": 1.82, "band_gap_with_spin_orbit_eV": 1.82}, "ground_state": {"method": "r²SCAN+rVV10", "program": "dft", "energy_above_hull_meV_per_atom": 260, "band_gap_eV": 1.05, "magnetic_order": "none"}, "notes_on_the_results": {"notes": ["The valence bands are as high at the zone-boundary point k = (0, 0.5, 0), to within 0.01 eV.", "The conduction bands are as low at a point near k = (0.15, 0.37, −0.02), to within 0.01 eV.", "Spin–orbit coupling doesn't change the gap in r²SCAN on this structure, and so is taken not to change HSE06's.", "The remaining notes are on the crystal's structure and ground state.", "Its volume ends 7% smaller than in the measured structure from which it began. The calculation leaves out thermal and zero-point expansion."]}, "run_times": {"this_property": ["HSE06 single point with band energies (48 atoms, 36 k-points, bands at 7 k-points): 72 s on 32 vCPUs (Intel Xeon).", "r²SCAN single point, 2 runs (48 atoms): 8 s (24 k-points) and 15 s (80 k-points) on 16 vCPUs (Intel Xeon).", "r²SCAN single point with band energies, 2 runs (48 atoms, 24 k-points): 24 s (bands at 57 k-points) and 36 s (bands at 46 k-points) on 16 vCPUs (Intel Xeon).", "r²SCAN+SOC single point with band energies (48 atoms, 24 k-points, with a search for the band edges over many further k-points): 50 s on 16 vCPUs (Intel Xeon).", "Together these used 74 vCPU-minutes.", "Of these, the runs added for a study of the band edges with spin–orbit coupling (methods run: r²SCAN, r²SCAN+SOC) used 35 vCPU-minutes.", "A calculation may also rest on runs that weren't added for it."]}}